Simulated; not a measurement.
{"series": "dissociative adsorption, as the crystal changes (reaction: Si₃H₈(g) → SiH(SiH₃)₂* + H*; face: (001)-2×1; cover of the other sites: none; site: neighbouring atoms of two dimers in one row)", "what_changes": "the crystal", "about": "These values are gathered from the members' own records, and the series may have further members that aren't given here. A pair of members is compared in the methods that have both. The methods disagree on it if two put it in opposite orders, each by more than any stated margin, and it's otherwise too close to tell if one is within that margin. Signs are counted likewise. A percentage is null where the mean size is within the margin. Agreement between methods doesn't show that they're right.", "quantities": [{"quantity": "the barrier from the lowest earlier minimum on the surface to the saddle, in eV", "methods_and_checks": ["Plane-wave PAW DFT on slabs in the DFT code, with no zero-point terms. A learned potential proposed the structures, r²SCAN+rVV10 converged them, and any other method is a single point on those. This sort of step missed our check against measurements. Against 3 measured activation energies of hydrides' and HCl's sticking on Si(001) and Ge(001), with zero-point terms added and the lowest of our mechanisms for each, r²SCAN+rVV10 was off by 0.33 eV on average (98% of their mean size), and too low in each. On the same structures the error was 0.26 eV (77%) in HSE06-D3(BJ), 0.21 eV (62%) in rev-vdW-DF2, 0.19 eV (57%) in RPBE. An apparent activation energy of sticking is only a rough measure of the saddle's energy from the gas. RPBE has no dispersion term, so can put a state that dispersion binds, as it does a large adsorbed molecule, far too high. The methods' agreement is therefore also counted without it."], "members": [{"member": "Ge, at neighbouring atoms of two dimers in one row (bare Ge and bare Ge)", "note": "Its own record lists a doubt.", "r²SCAN+rVV10": 0.57, "HSE06-D3(BJ)": 0.82, "rev-vdW-DF2": 0.6, "RPBE": 0.24}, {"member": "Si, at neighbouring atoms of two dimers in one row (bare Si and bare Si)", "note": "Its own record lists a doubt.", "r²SCAN+rVV10": 0.42, "HSE06-D3(BJ)": 0.52, "rev-vdW-DF2": 0.39, "RPBE": 0.22}], "agreement": {"margin": 0.03, "all methods but RPBE": {"on_each_member's_sign": {"agree": 2, "disagree": 0}, "on_each_pair's_order": {"agree": 1, "disagree": 0}}, "all methods": {"on_each_member's_sign": {"agree": 2, "disagree": 0}, "on_each_pair's_order": {"agree": 0, "disagree": 0, "too_close_to_tell": 1}}, "HSE06-D3(BJ) against r²SCAN+rVV10": {"on_each_member's_sign": {"agree": 2, "disagree": 0}, "on_each_pair's_order": {"agree": 1, "disagree": 0}, "mean_difference": 0.175, "mean_absolute_difference_as_percent_of_the_mean_size": 35.4, "mean_absolute_difference_in_changes_between_members_as_percent_of_their_mean_size": 100.0}, "rev-vdW-DF2 against r²SCAN+rVV10": {"on_each_member's_sign": {"agree": 2, "disagree": 0}, "on_each_pair's_order": {"agree": 1, "disagree": 0}, "mean_difference": 0.0, "mean_absolute_difference_as_percent_of_the_mean_size": 6.1, "mean_absolute_difference_in_changes_between_members_as_percent_of_their_mean_size": 40.0}, "RPBE against r²SCAN+rVV10": {"on_each_member's_sign": {"agree": 2, "disagree": 0}, "on_each_pair's_order": {"agree": 0, "disagree": 0, "too_close_to_tell": 1}, "mean_difference": -0.265, "mean_absolute_difference_as_percent_of_the_mean_size": 53.5, "mean_absolute_difference_in_changes_between_members_as_percent_of_their_mean_size": 86.7}}}, {"quantity": "the largest rise on the whole way from the reactants to the products, any desorption included, in eV", "methods_and_checks": ["Plane-wave PAW DFT on slabs in the DFT code, with no zero-point terms. A learned potential proposed the structures, r²SCAN+rVV10 converged them, and any other method is a single point on those. This sort of step missed our check against measurements. Against 3 measured activation energies of hydrides' and HCl's sticking on Si(001) and Ge(001), with zero-point terms added and the lowest of our mechanisms for each, r²SCAN+rVV10 was off by 0.33 eV on average (98% of their mean size), and too low in each. On the same structures the error was 0.26 eV (77%) in HSE06-D3(BJ), 0.21 eV (62%) in rev-vdW-DF2, 0.19 eV (57%) in RPBE. An apparent activation energy of sticking is only a rough measure of the saddle's energy from the gas. RPBE has no dispersion term, so can put a state that dispersion binds, as it does a large adsorbed molecule, far too high. The methods' agreement is therefore also counted without it."], "members": [{"member": "Ge, at neighbouring atoms of two dimers in one row (bare Ge and bare Ge)", "note": "Its own record lists a doubt.", "r²SCAN+rVV10": 0.57, "HSE06-D3(BJ)": 0.82, "rev-vdW-DF2": 0.6, "RPBE": 0.73}, {"member": "Si, at neighbouring atoms of two dimers in one row (bare Si and bare Si)", "note": "Its own record lists a doubt.", "r²SCAN+rVV10": 0.42, "HSE06-D3(BJ)": 0.52, "rev-vdW-DF2": 0.39, "RPBE": 0.37}], "agreement": {"margin": 0.03, "all methods but RPBE": {"on_each_member's_sign": {"agree": 2, "disagree": 0}, "on_each_pair's_order": {"agree": 1, "disagree": 0}}, "all methods": {"on_each_member's_sign": {"agree": 2, "disagree": 0}, "on_each_pair's_order": {"agree": 1, "disagree": 0}}, "HSE06-D3(BJ) against r²SCAN+rVV10": {"on_each_member's_sign": {"agree": 2, "disagree": 0}, "on_each_pair's_order": {"agree": 1, "disagree": 0}, "mean_difference": 0.175, "mean_absolute_difference_as_percent_of_the_mean_size": 35.4, "mean_absolute_difference_in_changes_between_members_as_percent_of_their_mean_size": 100.0}, "rev-vdW-DF2 against r²SCAN+rVV10": {"on_each_member's_sign": {"agree": 2, "disagree": 0}, "on_each_pair's_order": {"agree": 1, "disagree": 0}, "mean_difference": 0.0, "mean_absolute_difference_as_percent_of_the_mean_size": 6.1, "mean_absolute_difference_in_changes_between_members_as_percent_of_their_mean_size": 40.0}, "RPBE against r²SCAN+rVV10": {"on_each_member's_sign": {"agree": 2, "disagree": 0}, "on_each_pair's_order": {"agree": 1, "disagree": 0}, "mean_difference": 0.055, "mean_absolute_difference_as_percent_of_the_mean_size": 21.2, "mean_absolute_difference_in_changes_between_members_as_percent_of_their_mean_size": 140.0}}}, {"quantity": "the saddle's energy from the gas, in eV", "methods_and_checks": ["Plane-wave PAW DFT on slabs in the DFT code, with no zero-point terms. A learned potential proposed the structures, r²SCAN+rVV10 converged them, and any other method is a single point on those. This sort of step missed our check against measurements. Against 3 measured activation energies of hydrides' and HCl's sticking on Si(001) and Ge(001), with zero-point terms added and the lowest of our mechanisms for each, r²SCAN+rVV10 was off by 0.33 eV on average (98% of their mean size), and too low in each. On the same structures the error was 0.26 eV (77%) in HSE06-D3(BJ), 0.21 eV (62%) in rev-vdW-DF2, 0.19 eV (57%) in RPBE. An apparent activation energy of sticking is only a rough measure of the saddle's energy from the gas. RPBE has no dispersion term, so can put a state that dispersion binds, as it does a large adsorbed molecule, far too high. The methods' agreement is therefore also counted without it."], "members": [{"member": "Ge, at neighbouring atoms of two dimers in one row (bare Ge and bare Ge)", "note": "Its own record lists a doubt.", "r²SCAN+rVV10": -0.19, "HSE06-D3(BJ)": -0.25, "rev-vdW-DF2": -0.03, "RPBE": 0.73}, {"member": "Si, at neighbouring atoms of two dimers in one row (bare Si and bare Si)", "note": "Its own record lists a doubt.", "r²SCAN+rVV10": -0.33, "HSE06-D3(BJ)": -0.49, "rev-vdW-DF2": -0.34, "RPBE": 0.37}], "agreement": {"margin": 0.03, "all methods but RPBE": {"on_each_member's_sign": {"agree": 1, "disagree": 0, "too_close_to_tell": 1}, "on_each_pair's_order": {"agree": 1, "disagree": 0}}, "all methods": {"on_each_member's_sign": {"agree": 0, "disagree": 2}, "on_each_pair's_order": {"agree": 1, "disagree": 0}}, "HSE06-D3(BJ) against r²SCAN+rVV10": {"on_each_member's_sign": {"agree": 2, "disagree": 0}, "on_each_pair's_order": {"agree": 1, "disagree": 0}, "mean_difference": -0.11, "mean_absolute_difference_as_percent_of_the_mean_size": 42.3, "mean_absolute_difference_in_changes_between_members_as_percent_of_their_mean_size": 71.4}, "rev-vdW-DF2 against r²SCAN+rVV10": {"on_each_member's_sign": {"agree": 1, "disagree": 0, "too_close_to_tell": 1}, "on_each_pair's_order": {"agree": 1, "disagree": 0}, "mean_difference": 0.075, "mean_absolute_difference_as_percent_of_the_mean_size": 32.7, "mean_absolute_difference_in_changes_between_members_as_percent_of_their_mean_size": 121.4}, "RPBE against r²SCAN+rVV10": {"on_each_member's_sign": {"agree": 0, "disagree": 2}, "on_each_pair's_order": {"agree": 1, "disagree": 0}, "mean_difference": 0.81, "mean_absolute_difference_as_percent_of_the_mean_size": 311.5, "mean_absolute_difference_in_changes_between_members_as_percent_of_their_mean_size": 157.1}}}, {"quantity": "the adsorption energy, in eV", "methods_and_checks": ["Plane-wave PAW DFT on slabs in the DFT code, with no zero-point terms. A learned potential proposed the structures, r²SCAN+rVV10 converged them, and any other method is a single point on those. This sort of step missed our check against measurements. Against 3 measured activation energies of hydrides' and HCl's sticking on Si(001) and Ge(001), with zero-point terms added and the lowest of our mechanisms for each, r²SCAN+rVV10 was off by 0.33 eV on average (98% of their mean size), and too low in each. On the same structures the error was 0.26 eV (77%) in HSE06-D3(BJ), 0.21 eV (62%) in rev-vdW-DF2, 0.19 eV (57%) in RPBE. An apparent activation energy of sticking is only a rough measure of the saddle's energy from the gas. RPBE has no dispersion term, so can put a state that dispersion binds, as it does a large adsorbed molecule, far too high. The methods' agreement is therefore also counted without it."], "members": [{"member": "Ge, at neighbouring atoms of two dimers in one row (bare Ge and bare Ge)", "note": "Its own record lists a doubt.", "r²SCAN+rVV10": -0.75, "HSE06-D3(BJ)": -1.07, "rev-vdW-DF2": -0.63, "RPBE": 0.49}, {"member": "Si, at neighbouring atoms of two dimers in one row (bare Si and bare Si)", "note": "Its own record lists a doubt.", "r²SCAN+rVV10": -0.75, "HSE06-D3(BJ)": -1.01, "rev-vdW-DF2": -0.73, "RPBE": 0.14}], "agreement": {"margin": 0.03, "all methods but RPBE": {"on_each_member's_sign": {"agree": 2, "disagree": 0}, "on_each_pair's_order": {"agree": 0, "disagree": 1}}, "all methods": {"on_each_member's_sign": {"agree": 0, "disagree": 2}, "on_each_pair's_order": {"agree": 0, "disagree": 1}}, "HSE06-D3(BJ) against r²SCAN+rVV10": {"on_each_member's_sign": {"agree": 2, "disagree": 0}, "on_each_pair's_order": {"agree": 0, "disagree": 0, "too_close_to_tell": 1}, "mean_difference": -0.29, "mean_absolute_difference_as_percent_of_the_mean_size": 38.7, "mean_absolute_difference_in_changes_between_members_as_percent_of_their_mean_size": null}, "rev-vdW-DF2 against r²SCAN+rVV10": {"on_each_member's_sign": {"agree": 2, "disagree": 0}, "on_each_pair's_order": {"agree": 0, "disagree": 0, "too_close_to_tell": 1}, "mean_difference": 0.07, "mean_absolute_difference_as_percent_of_the_mean_size": 9.3, "mean_absolute_difference_in_changes_between_members_as_percent_of_their_mean_size": null}, "RPBE against r²SCAN+rVV10": {"on_each_member's_sign": {"agree": 0, "disagree": 2}, "on_each_pair's_order": {"agree": 0, "disagree": 0, "too_close_to_tell": 1}, "mean_difference": 1.06, "mean_absolute_difference_as_percent_of_the_mean_size": 142.0, "mean_absolute_difference_in_changes_between_members_as_percent_of_their_mean_size": null}}}, {"quantity": "the reaction energy, in eV", "methods_and_checks": ["Plane-wave PAW DFT on slabs in the DFT code, with no zero-point terms. A learned potential proposed the structures, r²SCAN+rVV10 converged them, and any other method is a single point on those. This sort of step missed our check against measurements. Against 3 measured activation energies of hydrides' and HCl's sticking on Si(001) and Ge(001), with zero-point terms added and the lowest of our mechanisms for each, r²SCAN+rVV10 was off by 0.33 eV on average (98% of their mean size), and too low in each. On the same structures the error was 0.26 eV (77%) in HSE06-D3(BJ), 0.21 eV (62%) in rev-vdW-DF2, 0.19 eV (57%) in RPBE. An apparent activation energy of sticking is only a rough measure of the saddle's energy from the gas. RPBE has no dispersion term, so can put a state that dispersion binds, as it does a large adsorbed molecule, far too high. The methods' agreement is therefore also counted without it."], "members": [{"member": "Ge, at neighbouring atoms of two dimers in one row (bare Ge and bare Ge)", "note": "Its own record lists a doubt. In RPBE another of its products lies lower.", "r²SCAN+rVV10": -1.85, "HSE06-D3(BJ)": -2.07, "rev-vdW-DF2": -1.47, "RPBE": -0.48}, {"member": "Si, at neighbouring atoms of two dimers in one row (bare Si and bare Si)", "note": "Its own record lists a doubt. In RPBE another of its products lies lower.", "r²SCAN+rVV10": -2.71, "HSE06-D3(BJ)": -2.94, "rev-vdW-DF2": -2.31, "RPBE": -1.25}], "agreement": {"margin": 0.03, "all methods but RPBE": {"on_each_member's_sign": {"agree": 2, "disagree": 0}, "on_each_pair's_order": {"agree": 1, "disagree": 0}}, "all methods": {"on_each_member's_sign": {"agree": 2, "disagree": 0}, "on_each_pair's_order": {"agree": 1, "disagree": 0}}, "HSE06-D3(BJ) against r²SCAN+rVV10": {"on_each_member's_sign": {"agree": 2, "disagree": 0}, "on_each_pair's_order": {"agree": 1, "disagree": 0}, "mean_difference": -0.225, "mean_absolute_difference_as_percent_of_the_mean_size": 9.9, "mean_absolute_difference_in_changes_between_members_as_percent_of_their_mean_size": 1.2}, "rev-vdW-DF2 against r²SCAN+rVV10": {"on_each_member's_sign": {"agree": 2, "disagree": 0}, "on_each_pair's_order": {"agree": 1, "disagree": 0}, "mean_difference": 0.39, "mean_absolute_difference_as_percent_of_the_mean_size": 17.1, "mean_absolute_difference_in_changes_between_members_as_percent_of_their_mean_size": 2.3}, "RPBE against r²SCAN+rVV10": {"on_each_member's_sign": {"agree": 2, "disagree": 0}, "on_each_pair's_order": {"agree": 1, "disagree": 0}, "mean_difference": 1.42, "mean_absolute_difference_as_percent_of_the_mean_size": 62.1, "mean_absolute_difference_in_changes_between_members_as_percent_of_their_mean_size": 10.5}}}]}